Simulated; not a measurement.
{"formula": "Sr3Ir3Si2", "space_group": "Pnma", "property": "orbital make-up of the electronic states", "method": {"name": "r²SCAN, with Löwdin's projections of the states", "program": "our DFT code", "known_error": "In our tests on 61 crystals, our DFT code and VASP agreed within 0.05 eV on a centre and 1 point on a share nine times in ten, but another choice of orbitals often changes a share by 10 to 60% of itself, and typically moves a centre by 0.1 eV, or by 0.3 for an early metal's d and 0.7 for a metal's p."}, "notes": ["Our DFT code projects the states on free atoms' orbitals, made orthogonal by Löwdin's method, and our own script averages over energy, so counts and shares are approximate.", "A shell's centre is the mean energy of the middle 80% of its filled states, over all its element's atoms, and its marks are the means around their 10% and 90% points. Its count includes its share of the bonds, so a formally empty shell has one too.", "Energies are from the Fermi level, and states are counted down to −12 eV, or −17 for Si 3p. A shell may have gaps between its marks, so its centre is a mean and needn't be a level. Weight in a distant band can pull a mark far out, and the centre too.", "Densities of states are of both spins, and are converged to about 5%, except beside narrow peaks and in dips. Those at the Fermi level are averaged over about 0.1 eV, so beside a steep edge they take in its tail.", "The rest of the states lies in shells that aren't named, such as most elements' outer s, or in no orbital, as between the atoms. Most metals' empty p shells aren't projected on, so their neighbours' counts and shares take in part of that weight.", "The empty d shell of Sr is projected on for the shares, and not for the counts.", "The d shell of Sr is wide enough to take in part of the neighbours' states, so its weight at the Fermi level can be too high.", "These states are calculated without spin–orbit coupling, which would split Ir 5d."], "values": {"filled_shells": {"Ir 5d": {"electrons_per_atom": 8.5, "centre_eV": -2.3, "lower_mark_eV": -4.2, "upper_mark_eV": -1.2}, "Si 3p": {"electrons_per_atom": 3.0, "centre_eV": -3.53, "lower_mark_eV": -5.2, "upper_mark_eV": -0.8}}, "states_at_the_fermi_level_per_eV_per_atom": 0.43, "mean_states_per_eV_per_atom_in_ranges_from_the_fermi_level": {"−1.5 to 0 eV": 0.57, "−0.3 to 0 eV": 0.39, "0 to 0.3 eV": 0.42, "0 to 1.5 eV": 0.43}, "shares_at_the_fermi_level_percent": {"Ir 5d": 37, "Sr 4d": 24, "Si 3p": 22, "the rest": 17}, "states_at_the_fermi_level_per_eV_per_atom_of_its_element": {"Sr 4d": 0.27, "Ir 5d": 0.42, "Si 3p": 0.38}}, "structure": {"cell": {"a": 7.966, "b": 14.605, "c": 6.023}, "sites": [["Sr", "4c", 0.1738, 0.25, 0.0827], ["Sr", "8d", 0.0204, 0.1104, 0.6306], ["Ir", "4c", 0.3241, 0.25, 0.5219], ["Ir", "8d", 0.1513, 0.0396, 0.1179], ["Si", "8d", 0.1344, 0.5921, 0.8772]], "relaxed_in": "r²SCAN", "starting_structure": "a calculated one from the Alexandria database"}, "ground_state": {"method": "r²SCAN", "program": "our DFT code", "energy_above_hull_meV_per_atom": 55, "magnetic_order": "none"}, "notes_on_the_results": {"notes": ["Within 1.5 eV of the Fermi level the density of states, per eV and atom and averaged over about 0.1 eV, is highest (1.56) at the lower end of that range. Within 1.5 eV of the Fermi level it is lowest (0.33) at +0.25 eV."]}, "run_times": {"this_property": ["Our DFT code, r²SCAN single point with density of states, 2 runs (32 atoms, 90 k-points, 495-point k-mesh for the density of states): 2.6 to 3.3 min each on 16 vCPUs (Intel Xeon).", "Of these, the runs added for the analysis of the shells (methods run: r²SCAN) used 42 vCPU-minutes.", "Of these, the runs added for the analysis of the Fermi level (methods run: r²SCAN) used 53 vCPU-minutes.", "A calculation may also rest on runs that weren't added for it."]}}